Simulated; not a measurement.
{"formula": "U2O2Cl4F", "space_group": "Cmmm", "property": "electric field gradients and quadrupole couplings", "method": {"name": "r²SCAN+U (U = 1 eV on uranium)", "program": "dft", "known_error": "In our tests on 74 crystals, none a known magnet or with a U, 83 quadrupole couplings lay typically 10% from the measured ones, but small ones can be far off, and in four salts with nearly degenerate d orbitals Fe's Mössbauer splittings were mostly 1.6 to 3 times too large."}, "notes": ["The gradients are for atoms at rest. Vzz is the tensor's principal value of largest size. A coupling is the size of eQVzz/h, for the isotope's tabulated quadrupole moment Q (Stone, IAEA, INDC(NDS)-0833, 2021).", "Spin–orbit coupling is left out, which can move the gradients at and beside U. In our tests it moved some heavy elements' by next to nothing, and Bi's in Bi₂Se₃ by over half.", "The gradients are those of the magnetic state, whose order, uneven filling of the orbitals or slight distortion can give a site a gradient or an asymmetry that the structure's symmetry forbids. Where it makes a site's atoms differ, the largest is given. An NQR line leaves out the hyperfine field of that order, which would split it.", "The remaining notes are on the crystal's structure and ground state.", "The ground state's moments on uranium are the spins alone, without the orbital moments that spin–orbit coupling brings. The real moments on uranium, and their order, may be quite different, or they may vanish.", "In our tests on UO₂, CeO₂ and CeF₃, the gap in r²SCAN+U was about 1 to 3 eV too narrow (against the measured gaps in Chen and Kaltsoyannis, J. Phys. Chem. C 126, 11426, 2022; Lukens et al., Chemical Science, 2023; and Itoh et al., Journal of Luminescence, 2009).", "r²SCAN+U can choose the wrong magnetic order, or give one to a crystal that really has none."], "caution": "The crystal's structure or ground state is in some doubt; see the notes after the results.", "structure": {"cell": {"a": 8.4, "b": 12.581, "c": 4.12}, "sites": [["U", "4i", 0, 0.184, 0], ["O", "4j", 0, 0.1826, 0.5], ["Cl", "8p", 0.1871, 0.3691, 0], ["F", "2a", 0, 0, 0]], "relaxed_in": "r²SCAN+U (U = 1 eV on uranium)", "starting_structure": "a calculated one, made by putting other elements into a structure from the Materials Project or the Crystallography Open Database and relaxing it with the learned potential PET-OMat"}, "values": {"sites": {"U": {"Vzz_1e21_V_per_m2": null}, "O": {"Vzz_1e21_V_per_m2": 2.66, "asymmetry": 0.07, "isotope": "17O", "quadrupole_coupling_size_MHz": 1.65, "highest_NQR_line_MHz": 0.494}, "Cl": {"Vzz_1e21_V_per_m2": 6.22, "asymmetry": 0.52, "Vzz_axis": "at 36° to its shortest bond (to U)", "isotope": "35Cl", "quadrupole_coupling_size_MHz": 12.3, "highest_NQR_line_MHz": 6.42}, "F": {"Vzz_1e21_V_per_m2": 7.31, "asymmetry": 0.09}}}, "ground_state": {"method": "r²SCAN+U", "program": "dft", "energy_above_hull_meV_per_atom": 35, "magnetic_order": "antiferromagnetic"}, "notes_on_the_results": {"notes": ["In 10²¹ V/m², Vzz comes out as −32.1 (asymmetry 0.20) at U. That isn't given as a value, since the f shell may be partly filled, and this calculation can't be relied on for which of its orbitals are filled.", "By Löwdin's projections, Cl's p orbital along the axis of Vzz holds 1.70 electrons, and the two across it 1.83 each on average. These counts move charge from anions to cations, so they compare only between sites with like neighbours, and to about 0.03 electron. In our tests an imbalance of under 0.2 electron followed the gradient poorly.", "The remaining notes are on the crystal's structure and ground state.", "An order of the f orbitals shifts atoms by up to 0.04 Å, which is averaged out in the structure that is given.", "The electrons with a U may settle in several states, and this is the lowest that a search found in this cell."]}, "run_times": {"this_property": ["r²SCAN+U single point with electric field gradients (18 atoms, 216 k-points, spin-polarised): 1.7 min on 16 vCPUs (Intel Xeon).", "r²SCAN+U single point (18 atoms, 216 k-points, spin-polarised): 1.9 min on 16 vCPUs (Intel Xeon).", "Together these used 58 vCPU-minutes."]}}